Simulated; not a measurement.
{"formula": "YCrO3", "space_group": "Pnma", "property": "phonon spectrum", "method": {"name": "harmonic phonons by finite displacements in r²SCAN+U", "program": "The DFT code for the forces and phonopy 4.13 for the interpolation, with our own scripts for the force constants and sums", "known_error": "In our tests of r²SCAN on magnetic insulators, mostly with a U, the highest optical frequency at Γ, without any longitudinal shift, was typically 1% from the measured one and at worst 35% (17 crystals), and the entropy, which lacks the spins' part, up to 22% too low (4)."}, "notes": ["The force constants are from frozen waves at 9 distinct wavevectors, on a superlattice that is at least 15 Å across.", "The LO–TO splitting is from Born charges and ε∞ found by perturbation theory with PBEsol+U, on the crystal as relaxed in PBEsol+U, with a U of 2.8 eV on Cr, so the longitudinal modes and the highest frequency are less sure than the rest.", "The sums over the modes are given whether or not the crystal survives to each temperature, and leave out anharmonicity, thermal expansion and the spins' part.", "An instability between the calculated wavevectors could be missed, as could a weak one to a uniform strain.", "The Debye temperature is that of a Debye spectrum with the same mean frequency, and can lie far from the usual one, which rests on the sound waves.", "The dispersion's lines are in the reciprocal axes of the conventional cell, and run from Γ up to the wave that doubles the primitive cell. A point with * is interpolated, which is least sure for the lowest branches, and can make a real mode imaginary. At ζ = 0 the longitudinal modes have their shift for that direction.", "Wavevectors q are in the reciprocal axes of the conventional cell.", "The remaining notes are on the crystal's structure and ground state.", "In our tests on oxides, the gap in r²SCAN with a U missed measured ones by 0.5 eV on average, and was about as often too wide as too narrow.", "r²SCAN+U can choose the wrong magnetic order, or give one to a crystal that really has none."], "values": {"has_imaginary_modes": false, "highest_frequency_cm-1": 705, "optical_frequencies_at_gamma_cm-1": [112, 146, 150, 155, 169, 171, 180, 185, 186, 195, 206, 210, 218, 237, 257, 264, 279, 286, 300, 315, 329, 330, 335, 339, 339, 354, 369, 372, 379, 381, 382, 404, 406, 421, 428, 429, 446, 466, 476, 485, 486, 495, 521, 523, 535, 540, 541, 554, 556, 559, 564, 564, 566, 567, 678, 684, 704], "frequencies_at_zone_boundary_cm-1": {"q = (0, 1/2, 0)": [84, 84, 97, 97, 135, 135, 151, 151, 172, 172, 191, 191, 199, 199, 220, 220, 259, 259, 277, 277, 296, 296, 309, 309, 324, 324, 341, 341, 372, 372, 374, 374, 391, 391, 402, 402, 414, 414, 447, 447, 484, 484, 489, 489, 527, 527, 530, 530, 534, 534, 551, 551, 562, 562, 566, 566, 697, 697, 698, 698], "q = (1/2, 0, 1/2)": [106, 106, 127, 127, 129, 129, 140, 140, 160, 160, 202, 202, 208, 208, 230, 230, 257, 257, 259, 259, 265, 265, 287, 287, 305, 305, 336, 336, 365, 365, 397, 397, 398, 398, 413, 413, 438, 438, 440, 440, 469, 469, 473, 473, 523, 523, 539, 539, 540, 540, 561, 561, 565, 565, 581, 581, 671, 671, 691, 691], "q = (1/2, 1/2, 0)": [110, 110, 110, 110, 135, 135, 135, 135, 180, 180, 180, 180, 237, 237, 237, 237, 268, 268, 268, 268, 288, 288, 288, 288, 315, 315, 315, 315, 371, 371, 371, 371, 397, 397, 397, 397, 443, 443, 443, 443, 472, 472, 472, 472, 542, 542, 542, 542, 555, 555, 555, 555, 562, 562, 562, 562, 704, 704, 704, 704], "q = (0, 0, 1/2)": [112, 112, 122, 122, 125, 125, 146, 146, 161, 161, 192, 192, 204, 204, 252, 252, 257, 257, 261, 261, 273, 273, 307, 307, 314, 314, 340, 340, 350, 350, 371, 371, 396, 396, 411, 411, 423, 423, 448, 448, 461, 461, 481, 481, 531, 531, 541, 541, 558, 558, 560, 560, 561, 561, 575, 575, 691, 691, 700, 700], "q = (1/2, 0, 0)": [116, 116, 118, 118, 146, 146, 152, 152, 169, 169, 172, 172, 185, 185, 249, 249, 258, 258, 265, 265, 296, 296, 299, 299, 312, 312, 326, 326, 352, 352, 380, 380, 396, 396, 415, 415, 420, 420, 462, 462, 465, 465, 477, 477, 537, 537, 547, 547, 554, 554, 557, 557, 560, 560, 563, 563, 697, 697, 698, 698], "q = (1/2, 1/2, 1/2)": [116, 116, 116, 116, 133, 133, 133, 133, 177, 177, 177, 177, 238, 238, 238, 238, 252, 252, 252, 252, 275, 275, 275, 275, 322, 322, 322, 322, 373, 373, 373, 373, 415, 415, 415, 415, 433, 433, 433, 433, 468, 468, 468, 468, 530, 530, 530, 530, 559, 559, 559, 559, 569, 569, 569, 569, 689, 689, 689, 689], "q = (0, 1/2, 1/2)": [120, 120, 128, 128, 135, 135, 145, 145, 155, 155, 166, 166, 235, 235, 238, 238, 265, 265, 269, 269, 285, 285, 291, 291, 307, 307, 330, 330, 363, 363, 368, 368, 396, 396, 397, 397, 431, 431, 449, 449, 472, 472, 472, 472, 532, 532, 538, 538, 558, 558, 559, 559, 563, 563, 581, 581, 699, 699, 704, 704]}, "dispersion_cm-1": {"(ζ, 0, 0)": {"ζ = 0": [0, 0, 0, 112, 146, 150, 157, 169, 171, 180, 185, 186, 195, 206, 210, 218, 257, 257, 264, 279, 289, 300, 315, 329, 330, 335, 339, 339, 354, 369, 372, 379, 381, 384, 404, 421, 428, 429, 446, 448, 466, 476, 486, 495, 513, 521, 523, 535, 540, 554, 556, 559, 562, 564, 565, 567, 678, 684, 696, 704], "ζ = 1/4*": [65, 68, 107, 120, 142, 147, 154, 161, 166, 168, 177, 186, 200, 202, 227, 228, 242, 245, 273, 275, 295, 300, 300, 320, 323, 328, 336, 341, 343, 369, 372, 378, 386, 391, 407, 417, 422, 425, 452, 460, 467, 472, 484, 486, 523, 526, 538, 539, 550, 554, 555, 559, 560, 562, 564, 566, 683, 690, 698, 704], "ζ = 1/2": [116, 116, 118, 118, 146, 146, 152, 152, 169, 169, 172, 172, 185, 185, 249, 249, 258, 258, 265, 265, 296, 296, 299, 299, 312, 312, 326, 326, 352, 352, 380, 380, 396, 396, 415, 415, 420, 420, 462, 462, 465, 465, 477, 477, 537, 537, 547, 547, 554, 554, 557, 557, 560, 560, 563, 563, 697, 697, 698, 698]}, "(0, ζ, 0)": {"ζ = 0": [0, 0, 0, 112, 146, 150, 155, 169, 171, 180, 185, 195, 202, 206, 218, 237, 242, 257, 264, 279, 286, 300, 315, 329, 330, 335, 339, 339, 366, 372, 374, 379, 381, 382, 404, 406, 421, 428, 429, 466, 476, 485, 486, 495, 495, 521, 523, 535, 540, 541, 554, 556, 564, 565, 566, 567, 678, 684, 691, 704], "ζ = 1/4*": [44, 51, 83, 110, 134, 142, 146, 160, 171, 181, 186, 195, 203, 209, 209, 234, 251, 260, 274, 277, 283, 293, 312, 326, 327, 331, 332, 350, 369, 373, 373, 379, 380, 387, 401, 409, 418, 419, 435, 458, 483, 484, 485, 493, 508, 522, 525, 534, 537, 541, 556, 559, 559, 560, 564, 568, 686, 689, 696, 703], "ζ = 1/2": [84, 84, 97, 97, 135, 135, 151, 151, 172, 172, 191, 191, 199, 199, 220, 220, 259, 259, 277, 277, 296, 296, 309, 309, 324, 324, 341, 341, 372, 372, 374, 374, 391, 391, 402, 402, 414, 414, 447, 447, 484, 484, 489, 489, 527, 527, 530, 530, 534, 534, 551, 551, 562, 562, 566, 566, 697, 697, 698, 698]}, "(0, 0, ζ)": {"ζ = 0": [0, 0, 0, 112, 146, 150, 155, 169, 172, 180, 185, 186, 195, 210, 218, 237, 247, 257, 264, 279, 286, 300, 315, 329, 330, 339, 339, 348, 354, 369, 372, 381, 382, 384, 404, 406, 421, 429, 433, 446, 476, 485, 486, 495, 519, 523, 534, 535, 540, 541, 554, 556, 559, 564, 566, 567, 678, 684, 686, 704], "ζ = 1/4*": [63, 69, 112, 125, 129, 153, 155, 156, 161, 161, 174, 192, 210, 215, 226, 233, 246, 248, 263, 266, 287, 311, 312, 318, 318, 323, 331, 354, 361, 362, 364, 381, 382, 391, 406, 408, 423, 425, 441, 442, 472, 474, 480, 483, 526, 530, 538, 543, 548, 554, 555, 557, 560, 567, 568, 570, 685, 687, 688, 704], "ζ = 1/2": [112, 112, 122, 122, 125, 125, 146, 146, 161, 161, 192, 192, 204, 204, 252, 252, 257, 257, 261, 261, 273, 273, 307, 307, 314, 314, 340, 340, 350, 350, 371, 371, 396, 396, 411, 411, 423, 423, 448, 448, 461, 461, 481, 481, 531, 531, 541, 541, 558, 558, 560, 560, 561, 561, 575, 575, 691, 691, 700, 700]}}, "density_of_states": {"bin_width_cm-1": 40, "percent_of_modes": [0, 1, 4, 9, 6, 6, 8, 8, 5, 9, 7, 8, 1, 13, 7, 0, 0, 6]}, "mean_frequency_cm-1": 370, "mean_frequency_by_element_cm-1": {"Y": 185, "Cr": 328, "O": 446}, "debye_temperature_of_the_mean_frequency_K": 711, "widest_gap_cm-1": 90, "branch_groups": [{"branches": 56, "range_cm-1": [0, 581], "kinetic_energy_percent": {"O": 58, "Y": 21, "Cr": 21}}, {"branches": 4, "range_cm-1": [671, 705], "kinetic_energy_percent": {"O": 92}}], "zero_point_energy_meV_per_atom": 68.9, "vibrational_free_energy_meV_per_atom": {"50 K": 69, "100 K": 68, "200 K": 61, "298 K": 47, "600 K": -32, "1000 K": -192}, "vibrational_entropy_J_per_K_mol_atoms": {"50 K": 0.6, "100 K": 3.2, "200 K": 10.4, "298 K": 17.1, "600 K": 32.0, "1000 K": 44.1}, "isochoric_heat_capacity_J_per_K_mol_atoms": {"50 K": 1.8, "100 K": 6.4, "200 K": 14.5, "298 K": 18.9, "600 K": 23.1, "1000 K": 24.3}, "isochoric_specific_heat_at_298_K_J_per_g_K": 0.499, "mean_on_site_force_constant_N_per_m": {"Y": 223, "Cr": 376, "O": 208}, "rms_displacement_along_one_axis_at_298_K_Å": {"Y": 0.063, "Cr": 0.053, "O": 0.071}, "rms_displacement_along_one_axis_at_0_K_Å": {"Y": 0.035, "Cr": 0.034, "O": 0.053}, "rms_displacement_by_axis_at_298_K_Å": {"Y": {"a": 0.06, "b": 0.065, "c": 0.065}, "Cr": {"a": 0.053, "b": 0.052, "c": 0.054}, "O": {"a": 0.069, "b": 0.072, "c": 0.071}}}, "structure": {"cell": {"a": 5.532, "b": 7.548, "c": 5.246}, "sites": [["Y", "4c", 0.0671, 0.25, 0.4822], ["Cr", "4a", 0, 0, 0], ["O", "4c", 0.4638, 0.25, 0.6065], ["O", "8d", 0.1984, 0.5545, 0.6937]], "relaxed_in": "r²SCAN+U (U = 1 eV on Cr)", "starting_structure": "a calculated one from the Materials Project"}, "ground_state": {"method": "r²SCAN+U", "program": "dft", "energy_above_hull_meV_per_atom": 0, "magnetic_order": "antiferromagnetic"}, "notes_on_the_results": {"notes": ["The optical frequencies at Γ are without the shift of the longitudinal modes, which takes none above the highest.", "The zone's boundary is listed only where a wave doubles the cell. The softest mode there has 55% of its kinetic energy on Y, 23% on O and 23% on Cr, and moves the atoms mostly along c.", "The forces are those of its calculated antiferromagnetic order at 0 K."]}, "run_times": {"this_property": ["r²SCAN+U single point, 111 runs (spin-polarised): from 20 s (20 atoms, 128 k-points) to 3.2 min (80 atoms, 32 k-points) on 16 vCPUs, summing to 2.6 h.", "PBEsol+U single point (20 atoms, 54 k-points, spin-polarised): 14 s on 4 vCPUs (AMD EPYC).", "PBEsol+U single point (20 atoms, 200 k-points, spin-polarised): 11 s on 16 vCPUs (AMD EPYC).", "PBEsol+U relaxation (20 atoms, 54 k-points, spin-polarised, 6 steps): 7 s on 16 vCPUs (AMD EPYC).", "PBEsol+U single point with band energies, 2 runs (20 atoms, 200 k-points, spin-polarised): 16 s (bands at 51 k-points) and 23 s (bands at 101 k-points) on 16 vCPUs (AMD EPYC).", "PBEsol+U DFPT permittivity and Born charges with their ground state (20 atoms, 72 k-points, 288-point k-mesh for the field's response in a reduced basis, spin-polarised): 4.1 min on 16 vCPUs (AMD EPYC).", "phonopy, phonon spectrum and thermal properties from given force constants (20 atoms): 4 s on 4 vCPUs (AMD EPYC).", "phonopy, phonon density of states from given force constants (20 atoms): 3 s on 4 vCPUs (AMD EPYC).", "phonopy, phonon dispersion from given force constants (20 atoms): 2 s on 4 vCPUs (AMD EPYC).", "Together these used 42 vCPU-hours."]}}